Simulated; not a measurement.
{"material": "amorphous SiO₂/largely crystalline HfO₂ with an oxide layer of 75% Ge and 25% Ti", "family": "dipole layers between amorphous silica and largely crystalline hafnia", "design": {"dopant": "Ge", "codopant": "Ti", "share": 25}, "added_cations_1e14_per_cm2": {"Ge": 5.44, "Ti": 1.81}, "method": "Learned potentials made this structure. NEP89 quenched the two films, and PET-MAD relaxed them, and then, with every mass set to 25 u, melted the middle of the stack at 5000 K, held it at 3200 K for 4.5 ps, cooled it to 1400 K in 9 ps and then to 100 K, and relaxed it. r²SCAN at 500 eV (PAW, Γ point, dipole correction) then relaxed it for up to 12 steps, towards 0.12 eV/Å. Atoms tagged 0 stayed where the potentials put them, and those tagged 2 moved as one body. The undoped stacks' and crystalline oxides' values were calculated beforehand in the DFT code, with the same PAW files. A threshold shift is the vacuum step of a blank, which is the same stack with a layer of HfO₂, less this stack's.", "check_against_measurements": "This method missed its check: for six elements, differences between mean shifts were 0.32 V off, where 0.25 was allowed and predicting no change gives 0.44. That supports a large change's direction, and not its size. The other quantities are unchecked. No measured shift was compared for Ge. Measured with Ti alone, in other stacks: about +0.25 V for 1 nm of its oxide (Maeng et al., Applied Physics Letters 96, 082905, 2010).", "limits": "There is no silicon channel, gate metal or fixed charge, and the layer was put at the interface by hand. The potentials have no explicit long-range electrostatics. PET-MAD's energies favour large dipoles more than r²SCAN's do, so it probably exaggerates differences between layers. The slab's free faces can set its gap. The melt's height is fixed by an assumed volume for each oxide, which the added thickness mostly repeats.", "note": "This is one small glass. Its step scatters from glass to glass by 0.6 to 1.2 V, depending on the layer, so only the mean of many is a prediction. A state's shares are as the DFT code divides it among the atoms, and another division would give other shares.", "zero_of_the_shifts": "The blank only adds HfO₂ to HfO₂, which should shift nothing, yet its vacuum step lies 0.26 ± 0.05 V from that of the stack with no layer, for an unknown cause. So the zero of these shifts is unsure by about that much, and those from the blank were mostly more negative than the measured ones. This layer's mean shift is negative from the blank and positive from the stack with no layer, so the calculation doesn't show which way it moves a threshold.", "threshold_shift_of_all_cells_V": {"mean": -0.03, "standard_error": 0.064, "cells": 124, "mean_from_the_stack_with_no_layer": 0.237}, "r2SCAN": {"vacuum_step_hafnia_less_silica_eV": -1.514, "slab_gap_eV": 3.649, "highest_filled_state_shares": {"Si": 0.0, "O": 0.94, "Hf": 0.04, "Ti": 0.0, "Ge": 0.0}, "lowest_empty_state_shares": {"Si": 0.0, "O": 0.54, "Hf": 0.25, "Ti": 0.01, "Ge": 0.2}, "threshold_shift_V": -0.102, "largest_force_left_eV_per_angstrom": 0.07, "dopants": {"Ge": {"effective_coordination_number": 4.13, "oxygen_bond_angstrom": 1.778, "share_of_its_oxygens_on_Si": 0.13, "share_of_its_oxygens_on_Hf": 0.74}, "Ti": {"effective_coordination_number": 3.84, "oxygen_bond_angstrom": 1.818, "share_of_its_oxygens_on_Si": 0.38, "share_of_its_oxygens_on_Hf": 0.5}}, "Si_O_Si_bridges": 43, "oxygens_on_one_Si": 10, "O_O_bonds": 0}, "structure_from_the_learned_potentials": {"cell_angstrom": [10.5, 10.5, 29.0], "elements": "Si O Si O O O O O O Si O O O O Si Si O Si O Si O O O O Si O Si Si O O Si O O Si Si Si O O O Si O Si O O O Si Si Si Si O O O O O O O O O O O Si Si O O Si O O Si O O O O Hf O O O O O O O O O O O Hf Hf Hf O Hf O O O O O Hf Hf O O Hf O Hf O O O Hf O O O O Hf Hf O O Hf O O O O Hf Hf O O Hf Hf O O Hf O O Hf O O O Hf Hf O O O Hf O Hf O Hf O O O Ti O O Ge Ge O O O O O Ge Ti Ge O O Ge Ge O O O O O", "tags": "111010101100101011100001100001100000100110101101111001101110001000011100111121222112111212221112212122221211222122212111211211122111122112212222111111111111111111111111", "positions_angstrom": [[5.397, 10.06, 13.177], [0.089, 0.923, 10.536], [2.95, 9.126, 11.672], [9.895, 1.526, 6.342], [5.956, 3.407, 13.995], [2.95, 8.216, 5.619], [1.529, 9.749, 12.023], [3.954, 6.67, 9.044], [9.014, 3.083, 12.457], [0.282, 0.236, 12.002], [7.539, 0.433, 5.573], [5.524, 9.154, 5.544], [4.148, 10.096, 12.154], [8.316, 4.594, 7.985], [7.958, 9.584, 11.608], [4.426, 3.384, 8.867], [3.606, 2.376, 12.828], [7.183, 4.778, 9.124], [2.006, 2.5, 10.631], [0.412, 2.685, 6.884], [1.203, 8.597, 7.531], [1.874, 0.763, 8.509], [1.94, 2.366, 6.468], [7.08, 6.367, 9.461], [6.513, 7.211, 10.709], [10.326, 4.081, 6.32], [7.068, 9.426, 6.015], [8.041, 10.284, 8.614], [0.317, 2.795, 8.513], [5.569, 8.393, 10.117], [4.741, 2.336, 14.006], [9.375, 7.399, 7.565], [2.1, 6.208, 7.114], [9.219, 7.242, 5.947], [4.06, 9.236, 6.274], [2.875, 1.327, 7.319], [0.539, 1.261, 13.267], [3.12, 4.274, 8.539], [8.546, 5.795, 5.622], [8.696, 4.453, 11.655], [6.814, 10.274, 12.471], [1.636, 7.568, 6.341], [7.715, 7.977, 11.504], [5.764, 4.244, 8.514], [7.54, 4.085, 10.554], [3.256, 3.129, 11.413], [8.265, 1.59, 6.45], [4.214, 8.252, 9.256], [0.234, 6.538, 10.68], [4.534, 2.984, 10.433], [7.757, 10.237, 10.156], [0.289, 7.352, 5.414], [3.415, 0.221, 6.275], [9.834, 5.176, 10.709], [3.026, 8.978, 10.063], [9.588, 9.929, 8.278], [8.338, 5.57, 12.824], [5.318, 0.852, 14.146], [9.405, 9.913, 12.238], [7.849, 1.303, 8.029], [10.303, 8.498, 8.328], [2.657, 5.803, 8.588], [1.553, 6.072, 9.793], [7.112, 9.356, 7.647], [8.732, 4.411, 6.441], [4.313, 8.902, 7.825], [8.168, 8.371, 5.413], [1.054, 1.755, 9.54], [3.076, 7.643, 12.303], [10.324, 7.908, 9.858], [4.19, 2.051, 7.965], [7.878, 3.098, 5.948], [2.378, 5.278, 18.732], [5.607, 6.282, 11.677], [0.731, 5.185, 19.887], [7.667, 5.213, 19.985], [0.803, 4.23, 23.586], [2.73, 10.372, 14.964], [4.304, 4.23, 23.586], [0.804, 9.479, 23.586], [9.556, 1.82, 21.577], [2.275, 1.974, 17.13], [8.657, 7.864, 14.712], [7.804, 9.478, 23.586], [1.87, 1.627, 15.026], [9.5, 9.65, 15.887], [4.234, 2.223, 17.318], [4.306, 9.478, 23.586], [0.705, 1.108, 18.121], [6.055, 9.796, 21.766], [6.053, 1.822, 21.577], [9.556, 9.795, 21.766], [5.477, 2.036, 19.014], [9.553, 0.014, 17.897], [5.036, 7.274, 15.204], [2.554, 8.328, 23.157], [4.301, 7.038, 23.524], [9.025, 8.267, 17.374], [9.555, 3.079, 23.159], [6.252, 8.288, 16.615], [4.305, 5.663, 22.056], [7.807, 4.229, 23.587], [7.807, 7.037, 23.527], [4.306, 1.788, 23.533], [9.119, 9.12, 19.308], [2.554, 4.547, 21.768], [0.351, 0.771, 15.999], [10.42, 2.914, 18.37], [9.555, 4.543, 21.764], [6.055, 3.078, 23.16], [9.555, 8.327, 23.158], [6.233, 6.108, 18.084], [0.805, 7.037, 23.53], [4.306, 0.416, 22.061], [2.549, 7.074, 21.573], [4.406, 0.208, 17.213], [0.805, 1.788, 23.532], [9.111, 5.304, 17.557], [9.339, 2.184, 14.198], [9.441, 4.302, 19.382], [2.556, 1.826, 21.578], [5.932, 3.553, 16.899], [7.821, 6.814, 16.96], [2.555, 3.08, 23.161], [7.002, 0.143, 17.627], [0.293, 8.148, 19.618], [2.065, 8.773, 19.559], [6.056, 4.546, 21.768], [6.056, 7.071, 21.574], [5.982, 4.254, 19.035], [4.226, 5.8, 14.146], [2.698, 7.151, 18.669], [7.514, 7.929, 19.409], [7.806, 0.413, 22.059], [0.804, 5.665, 22.057], [7.932, 0.285, 20.002], [3.888, 3.897, 18.517], [7.805, 1.787, 23.528], [0.806, 0.416, 22.06], [8.412, 3.576, 15.422], [7.807, 5.662, 22.057], [9.558, 7.071, 21.575], [6.055, 8.328, 23.156], [2.556, 9.799, 21.769], [5.384, 8.633, 13.91], [4.715, 5.821, 19.947], [3.961, 6.078, 12.42], [1.944, 9.689, 17.746], [6.706, 5.857, 15.441], [5.907, 7.208, 19.63], [6.746, 4.086, 15.42], [8.524, 0.51, 14.769], [3.005, 4.671, 11.779], [4.972, 8.7, 19.122], [3.8, 2.6, 15.304], [10.266, 5.803, 14.892], [9.455, 6.727, 13.602], [10.436, 4.614, 16.17], [2.202, 9.112, 16.062], [7.774, 2.981, 18.96], [3.444, 7.896, 16.091], [5.603, 9.56, 17.658], [7.118, 1.358, 18.91], [1.45, 5.038, 17.026], [0.46, 3.189, 15.062], [0.156, 7.018, 12.283], [0.656, 8.625, 15.459], [1.001, 0.222, 19.907]]}, "structure_after_r2SCAN": {"cell_angstrom": [10.5, 10.5, 29.0], "elements": "Si O Si O O O O O O Si O O O O Si Si O Si O Si O O O O Si O Si Si O O Si O O Si Si Si O O O Si O Si O O O Si Si Si Si O O O O O O O O O O O Si Si O O Si O O Si O O O O Hf O O O O O O O O O O O Hf Hf Hf O Hf O O O O O Hf Hf O O Hf O Hf O O O Hf O O O O Hf Hf O O Hf O O O O Hf Hf O O Hf Hf O O Hf O O Hf O O O Hf Hf O O O Hf O Hf O Hf O O O Ti O O Ge Ge O O O O O Ge Ti Ge O O Ge Ge O O O O O", "tags": "111010101100101011100001100001100000100110101101111001101110001000011100111121222112111212221112212122221211222122212111211211122111122112212222111111111111111111111111", "positions_angstrom": [[5.354, 10.038, 13.189], [0.056, 0.921, 10.488], [2.906, 9.105, 11.674], [9.895, 1.526, 6.342], [5.899, 3.383, 14.048], [2.95, 8.216, 5.619], [1.484, 9.745, 11.99], [3.954, 6.67, 9.044], [8.957, 3.071, 12.453], [0.238, 0.236, 11.947], [7.539, 0.433, 5.573], [5.524, 9.154, 5.544], [4.094, 10.074, 12.18], [8.316, 4.594, 7.985], [7.912, 9.573, 11.597], [4.426, 3.384, 8.867], [3.592, 2.36, 12.798], [7.178, 4.776, 9.112], [1.995, 2.472, 10.63], [0.412, 2.685, 6.884], [1.203, 8.597, 7.531], [1.874, 0.763, 8.509], [1.94, 2.366, 6.468], [7.074, 6.363, 9.444], [6.494, 7.203, 10.686], [10.326, 4.081, 6.32], [7.068, 9.426, 6.015], [8.041, 10.284, 8.614], [0.317, 2.795, 8.513], [5.557, 8.398, 10.112], [4.684, 2.311, 14.006], [9.375, 7.399, 7.565], [2.1, 6.208, 7.114], [9.219, 7.242, 5.947], [4.06, 9.236, 6.274], [2.875, 1.327, 7.319], [0.474, 1.279, 13.194], [3.12, 4.274, 8.539], [8.546, 5.795, 5.622], [8.674, 4.428, 11.622], [6.744, 10.247, 12.439], [1.636, 7.568, 6.341], [7.704, 7.966, 11.466], [5.764, 4.244, 8.514], [7.514, 4.063, 10.531], [3.242, 3.119, 11.394], [8.265, 1.59, 6.45], [4.203, 8.252, 9.255], [0.23, 6.488, 10.633], [4.527, 2.98, 10.429], [7.725, 10.234, 10.146], [0.289, 7.352, 5.414], [3.415, 0.221, 6.275], [9.827, 5.126, 10.668], [3.007, 8.958, 10.067], [9.588, 9.929, 8.278], [8.308, 5.574, 12.746], [5.261, 0.828, 14.162], [9.363, 9.934, 12.19], [7.849, 1.303, 8.029], [10.303, 8.498, 8.328], [2.657, 5.803, 8.588], [1.551, 6.04, 9.77], [7.112, 9.356, 7.647], [8.732, 4.411, 6.441], [4.313, 8.902, 7.825], [8.168, 8.371, 5.413], [1.046, 1.751, 9.526], [3.052, 7.634, 12.327], [10.326, 7.881, 9.843], [4.19, 2.051, 7.965], [7.878, 3.098, 5.948], [2.174, 5.199, 18.724], [5.582, 6.271, 11.646], [0.486, 5.079, 19.819], [7.406, 5.13, 19.872], [0.519, 4.105, 23.486], [2.594, 10.368, 14.899], [4.02, 4.106, 23.486], [0.52, 9.355, 23.487], [9.272, 1.696, 21.477], [2.073, 1.905, 17.048], [8.669, 8.108, 14.238], [7.52, 9.354, 23.486], [1.74, 1.618, 14.934], [9.324, 9.523, 15.645], [4.017, 2.136, 17.258], [4.021, 9.354, 23.487], [0.488, 0.99, 17.979], [5.771, 9.672, 21.667], [5.769, 1.698, 21.477], [9.271, 9.671, 21.666], [5.216, 1.895, 18.967], [9.334, -0.083, 17.715], [4.961, 7.226, 15.184], [2.27, 8.204, 23.058], [4.017, 6.914, 23.424], [8.786, 8.15, 17.172], [9.271, 2.954, 23.059], [6.054, 8.163, 16.669], [4.021, 5.539, 21.956], [7.522, 4.105, 23.487], [7.523, 6.913, 23.427], [4.022, 1.664, 23.434], [8.866, 9.055, 19.082], [2.27, 4.423, 21.668], [0.145, 0.77, 15.826], [10.183, 2.74, 18.386], [9.271, 4.418, 21.664], [5.771, 2.954, 23.06], [9.271, 8.203, 23.058], [5.767, 5.953, 18.087], [0.52, 6.912, 23.431], [4.022, 0.292, 21.961], [2.265, 6.95, 21.473], [4.169, 0.108, 17.136], [0.521, 1.664, 23.433], [8.939, 5.169, 17.571], [9.249, 2.138, 14.187], [9.218, 4.14, 19.343], [2.272, 1.702, 21.479], [5.801, 3.44, 16.915], [7.566, 6.648, 17.301], [2.27, 2.956, 23.062], [6.766, 0.04, 17.551], [-0.013, 8.041, 19.463], [1.766, 8.67, 19.458], [5.772, 4.422, 21.669], [5.771, 6.947, 21.475], [5.7, 4.092, 19.062], [4.231, 5.73, 14.108], [2.436, 7.079, 18.566], [7.236, 7.726, 19.16], [7.522, 0.289, 21.96], [0.52, 5.541, 21.957], [7.648, 0.111, 19.906], [3.655, 3.77, 18.471], [7.521, 1.663, 23.429], [0.522, 0.291, 21.96], [8.339, 3.525, 15.452], [7.523, 5.538, 21.958], [9.274, 6.947, 21.475], [5.77, 8.204, 23.057], [2.272, 9.675, 21.67], [5.361, 8.618, 13.941], [4.314, 5.711, 19.917], [3.938, 6.059, 12.395], [1.745, 9.613, 17.656], [6.663, 5.813, 15.586], [5.538, 7.092, 19.554], [6.669, 4.04, 15.49], [8.349, 0.499, 14.673], [2.969, 4.657, 11.754], [4.709, 8.641, 19.108], [3.686, 2.562, 15.265], [10.059, 5.885, 14.887], [9.428, 6.761, 13.456], [10.247, 4.615, 16.078], [2.092, 9.077, 15.97], [7.52, 2.845, 18.991], [3.336, 7.866, 16.0], [5.352, 9.465, 17.611], [6.862, 1.239, 18.838], [1.241, 4.939, 17.028], [0.365, 3.226, 14.996], [0.214, 6.941, 12.226], [0.557, 8.585, 15.368], [0.698, 0.092, 19.796]]}, "run_times": ["melt and quench of 2 cells with the learned potential PET-MAD, 64 runs (168 atoms): 2,478 to 6,967 s each on 4 vCPUs (AMD EPYC, Intel Xeon).", "r²SCAN relaxation, 127 runs (168 atoms): 91 to 1,007 s each on 16 vCPUs (AMD EPYC, Intel Xeon).", "HSE06 single point, 4 runs (168 atoms): 656 to 1,028 s each on 16 vCPUs (AMD EPYC, Intel Xeon)."]}